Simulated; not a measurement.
{"material": "amorphous SiO₂/largely crystalline HfO₂ with an oxide layer of 50% In and 50% La, at 10.9×10¹⁴ cations/cm²", "family": "thinner and thicker dipole layers between amorphous silica and largely crystalline hafnia", "design": {"dopant": "In", "codopant": "La", "share": 50, "cations": 12}, "added_cations_1e14_per_cm2": {"In": 5.44, "La": 5.44}, "method": "Learned potentials made this structure. NEP89 quenched the two films, and PET-MAD relaxed them, and then, with every mass set to 25 u, melted the middle of the stack at 5000 K, held it at 3200 K for 4.5 ps, cooled it to 1400 K in 9 ps and then to 100 K, and relaxed it. r²SCAN at 500 eV (PAW, Γ point, dipole correction) then relaxed it for up to 12 steps, towards 0.12 eV/Å. Atoms tagged 0 stayed where the potentials put them, and those tagged 2 moved as one body. The undoped stacks' and crystalline oxides' values were calculated beforehand in the DFT code, with the same PAW files. A threshold shift is the vacuum step of a blank, which is the same stack with a layer of HfO₂, less this stack's. The blank's layer has as many cations as this one. What HSE06 adds to the blank is taken from a blank with eight. No cell was tested for whether bonds still join the silica to the hafnia.", "check_against_measurements": "At this dose the method failed its check. With La, Al and Y, mean shifts from the blank were 0.37 V off, where predicting no shift gives 0.29, though the three came out in the measured order. From the stack with no layer, which wasn't the check's zero, they were 0.20 V off. The measured values were interpolated or scaled from other doses, and the other elements and quantities are unchecked at this one. No measured shift was compared for In. Measured with La alone, in other stacks: −55 mV for each 10¹⁴/cm² (Suarez-Segovia et al., IEEE Electron Device Letters), and −0.35 V from a cap of unknown dose (Sato et al., VLSI Symposium 2008).", "limits": "There is no silicon channel, gate metal or fixed charge, and the layer was put at the interface by hand. The potentials have no explicit long-range electrostatics. PET-MAD's energies favour large dipoles more than r²SCAN's do, so it probably exaggerates differences between layers. The slab's free faces can set its gap. The melt's height is fixed by an assumed volume for each oxide, which the added thickness mostly repeats.", "note": "This is one small glass. Its step scatters from glass to glass by 0.6 to 1.2 V, depending on the layer, so only the mean of many is a prediction. A state's shares are as the DFT code divides it among the atoms, and another division would give other shares.", "zero_of_the_shifts": "The blank only adds HfO₂ to HfO₂, which should shift nothing, yet its vacuum step lies 0.41 ± 0.05 V from that of the stack with no layer, for an unknown cause. So the zero of these shifts is unsure by about that much, and those from the blank were mostly more negative than the measured ones.", "threshold_shift_of_all_cells_V": {"mean": -0.712, "standard_error": 0.066, "cells": 126, "mean_from_the_stack_with_no_layer": -0.309}, "r2SCAN": {"vacuum_step_hafnia_less_silica_eV": -1.551, "slab_gap_eV": 3.019, "highest_filled_state_shares": {"Si": 0.03, "O": 0.95, "Hf": 0.0, "In": 0.0, "La": 0.02}, "lowest_empty_state_shares": {"Si": 0.03, "O": 0.57, "Hf": 0.01, "In": 0.35, "La": 0.04}, "threshold_shift_V": -0.378, "largest_force_left_eV_per_angstrom": 0.913, "dopants": {"In": {"effective_coordination_number": 4.53, "oxygen_bond_angstrom": 2.116, "share_of_its_oxygens_on_Si": 0.5, "share_of_its_oxygens_on_Hf": 0.27}, "La": {"effective_coordination_number": 5.6, "oxygen_bond_angstrom": 2.464, "share_of_its_oxygens_on_Si": 0.4, "share_of_its_oxygens_on_Hf": 0.44}}, "Si_O_Si_bridges": 40, "oxygens_on_one_Si": 16, "O_O_bonds": 0}, "structure_from_the_learned_potentials": {"cell_angstrom": [10.5, 10.5, 31.0], "elements": "Si Si O O Si O O Si O Si Si Si O O O O Si Si O O O O Si O O O O O Si O Si O O O O O Si O Si O Si O O O O O O O O O Si O Si Si Si Si O Si O O O O O Si Si O O O O O O Si O Hf O Hf O O O O O O O O O Hf O Hf Hf O O O O O O Hf Hf O Hf Hf O O O O O O Hf Hf O Hf Hf Hf O O Hf O Hf O O Hf O Hf O O Hf Hf O Hf O O O O O O Hf O O O O Hf O Hf O O In In O O O La O O O La In O O O In La In O La O O O La O O O La In O O", "tags": "011000010001101000101101010110100101011010111000000101110001111011010101222121111121211212211212111121122221112122212222222212112221112211221111111111111111111111111111111111", "positions_angstrom": [[4.136, 7.156, 6.486], [7.244, 0.265, 11.402], [7.78, 1.716, 10.842], [8.192, 3.64, 8.805], [0.783, 10.255, 6.138], [3.46, 0.611, 9.17], [5.888, 6.121, 8.705], [3.876, 6.396, 11.757], [10.328, 5.417, 8.083], [1.398, 2.364, 6.632], [1.23, 7.497, 6.058], [5.614, 9.489, 17.548], [8.26, 9.479, 11.066], [1.045, 3.868, 6.208], [2.156, 3.181, 9.825], [9.166, 0.664, 9.004], [3.33, 0.616, 7.563], [4.938, 7.411, 9.102], [5.943, 8.019, 18.243], [4.761, 0.127, 7.024], [3.376, 0.479, 11.88], [0.17, 4.368, 15.183], [5.347, 4.935, 7.683], [3.457, 2.044, 14.078], [4.253, 4.158, 8.592], [7.442, 0.443, 13.012], [7.31, 9.97, 7.239], [1.102, 6.376, 10.174], [8.875, 7.924, 10.983], [4.71, 5.647, 6.367], [8.75, 2.259, 9.661], [0.608, 2.029, 8.013], [0.932, 1.259, 5.503], [0.993, 0.831, 10.597], [3.703, 7.352, 8.045], [3.663, 4.929, 11.081], [5.804, 9.42, 7.308], [4.566, 2.49, 10.619], [9.981, 5.2, 13.988], [8.168, 1.87, 6.858], [0.931, 2.139, 9.671], [9.794, 10.191, 6.735], [9.988, 1.702, 14.248], [5.727, 0.134, 10.832], [2.427, 6.984, 12.288], [0.265, 6.257, 5.614], [1.03, 7.616, 7.687], [5.348, 8.243, 6.24], [2.071, 10.156, 7.157], [5.714, 8.797, 8.811], [7.937, 3.423, 7.231], [10.096, 2.884, 10.275], [8.584, 0.428, 7.482], [3.362, 0.502, 13.537], [3.662, 3.71, 10.025], [0.925, 6.688, 11.762], [6.418, 3.913, 7.054], [10.377, 4.962, 6.521], [2.784, 7.264, 5.63], [4.42, 7.411, 10.61], [1.866, 0.034, 14.018], [9.68, 6.701, 14.519], [0.326, 5.435, 12.613], [0.256, 6.779, 8.852], [4.272, 0.887, 10.599], [4.907, 6.313, 12.958], [2.973, 2.084, 6.934], [9.441, 7.586, 9.471], [0.846, 8.879, 5.287], [7.91, 6.843, 11.629], [8.918, 4.305, 6.276], [8.65, 7.678, 15.299], [3.6, 0.372, 25.649], [10.219, 7.37, 24.185], [6.086, 2.12, 23.885], [8.578, 5.655, 21.563], [6.083, 5.619, 23.892], [4.73, 7.335, 22.002], [6.418, 1.864, 15.471], [4.811, 2.181, 20.172], [7.463, 3.91, 21.664], [8.151, 6.897, 16.677], [0.834, 9.118, 23.893], [9.987, 5.495, 20.078], [0.832, 5.62, 23.898], [0.734, 7.321, 20.251], [7.313, 2.125, 19.839], [2.306, 2.121, 25.277], [6.0, 0.432, 20.466], [8.848, 3.869, 25.654], [8.809, 2.125, 23.69], [7.355, 5.781, 19.802], [9.992, 0.388, 21.969], [3.562, 2.127, 23.693], [7.459, 0.448, 21.867], [10.219, 3.87, 24.182], [3.344, 2.101, 21.556], [10.364, 7.994, 11.856], [0.796, 3.758, 20.338], [8.642, 2.136, 21.54], [6.084, 9.119, 23.89], [2.043, 8.957, 19.754], [9.988, 3.829, 22.017], [3.56, 9.118, 23.696], [3.597, 3.869, 25.652], [8.806, 5.619, 23.697], [2.305, 5.618, 25.282], [3.301, 9.079, 21.545], [7.369, 9.216, 20.019], [8.635, 9.176, 21.626], [2.305, 9.118, 25.28], [0.784, 0.409, 20.101], [8.848, 0.372, 25.644], [8.846, 7.37, 25.655], [7.554, 9.118, 25.278], [9.978, 7.334, 21.97], [10.222, 0.37, 24.177], [6.407, 3.868, 25.703], [3.557, 5.619, 23.695], [7.556, 2.121, 25.274], [3.596, 7.369, 25.65], [4.972, 0.37, 24.179], [6.409, 0.372, 25.703], [1.157, 3.868, 25.709], [3.405, 5.612, 21.533], [7.554, 5.618, 25.28], [3.138, 3.525, 16.491], [6.004, 3.929, 20.235], [1.159, 0.371, 25.703], [1.156, 7.372, 25.713], [6.406, 7.37, 25.706], [2.227, 3.873, 21.784], [4.69, 0.417, 22.074], [2.207, 0.297, 21.629], [4.968, 3.869, 24.178], [8.808, 9.116, 23.695], [4.748, 3.962, 21.984], [2.202, 7.317, 21.719], [0.834, 2.122, 23.89], [4.969, 7.368, 24.179], [4.802, 5.696, 19.974], [6.04, 7.472, 20.343], [7.451, 7.397, 21.814], [4.799, 9.199, 20.222], [2.417, 5.008, 17.767], [6.427, 9.982, 14.508], [4.5, 10.0, 14.046], [7.309, 7.882, 14.357], [8.75, 2.874, 16.795], [5.609, 6.023, 17.011], [0.246, 7.317, 18.196], [4.12, 9.559, 17.021], [0.7, 3.914, 18.108], [0.934, 2.331, 16.017], [8.233, 2.667, 14.702], [6.839, 9.587, 16.456], [2.055, 5.541, 19.851], [10.002, 2.107, 20.038], [6.88, 6.04, 13.29], [9.228, 5.121, 17.825], [6.961, 2.132, 17.624], [5.987, 0.383, 18.359], [2.062, 8.75, 17.271], [0.539, 0.098, 18.033], [8.484, 4.527, 13.671], [10.005, 9.111, 20.117], [8.967, 9.139, 17.952], [3.339, 6.666, 17.123], [9.474, 8.998, 15.699], [6.119, 3.978, 18.1], [0.13, 0.163, 12.559], [4.722, 3.197, 15.149], [2.018, 2.118, 19.938], [6.031, 4.815, 15.024]]}, "structure_after_r2SCAN": {"cell_angstrom": [10.5, 10.5, 31.0], "elements": "Si Si O O Si O O Si O Si Si Si O O O O Si Si O O O O Si O O O O O Si O Si O O O O O Si O Si O Si O O O O O O O O O Si O Si Si Si Si O Si O O O O O Si Si O O O O O O Si O Hf O Hf O O O O O O O O O Hf O Hf Hf O O O O O O Hf Hf O Hf Hf O O O O O O Hf Hf O Hf Hf Hf O O Hf O Hf O O Hf O Hf O O Hf Hf O Hf O O O O O O Hf O O O O Hf O Hf O O In In O O O La O O O La In O O O In La In O La O O O La O O O La In O O", "tags": "011000010001101000101101010110100101011010111000000101110001111011010101222121111121211212211212111121122221112122212222222212112221112211221111111111111111111111111111111111", "positions_angstrom": [[4.136, 7.156, 6.486], [7.291, 0.305, 11.334], [7.678, 1.771, 10.724], [8.192, 3.64, 8.805], [0.783, 10.255, 6.138], [3.46, 0.611, 9.17], [5.888, 6.121, 8.705], [3.904, 6.392, 11.749], [10.328, 5.417, 8.083], [1.398, 2.364, 6.632], [1.23, 7.497, 6.058], [6.483, 9.768, 17.172], [8.259, 9.494, 10.992], [1.045, 3.868, 6.208], [2.139, 3.174, 9.827], [9.166, 0.664, 9.004], [3.33, 0.616, 7.563], [4.938, 7.411, 9.102], [6.662, 8.258, 17.737], [4.761, 0.127, 7.024], [3.26, 0.536, 11.834], [0.282, 4.651, 14.972], [5.347, 4.935, 7.683], [3.74, 2.018, 14.04], [4.253, 4.158, 8.592], [7.666, 0.545, 12.922], [7.31, 9.97, 7.239], [1.223, 6.437, 10.077], [8.886, 7.966, 10.882], [4.71, 5.647, 6.367], [8.755, 2.266, 9.636], [0.608, 2.029, 8.013], [0.932, 1.259, 5.503], [0.983, 0.778, 10.534], [3.703, 7.352, 8.045], [3.618, 4.944, 11.058], [5.804, 9.42, 7.308], [4.548, 2.503, 10.621], [9.994, 5.042, 13.602], [8.168, 1.87, 6.858], [0.926, 2.112, 9.666], [9.794, 10.191, 6.735], [10.482, 1.674, 13.874], [5.713, 0.155, 10.906], [2.461, 7.046, 12.261], [0.265, 6.257, 5.614], [1.03, 7.616, 7.687], [5.348, 8.243, 6.24], [2.071, 10.156, 7.157], [5.714, 8.797, 8.811], [7.937, 3.423, 7.231], [10.098, 2.86, 10.269], [8.584, 0.428, 7.482], [3.616, 0.503, 13.457], [3.636, 3.716, 10.016], [1.003, 6.689, 11.65], [6.418, 3.913, 7.054], [10.377, 4.962, 6.521], [2.784, 7.264, 5.63], [4.433, 7.42, 10.61], [2.306, -0.108, 14.265], [9.215, 6.499, 13.825], [0.479, 5.347, 12.352], [0.256, 6.779, 8.852], [4.265, 0.9, 10.586], [4.967, 6.22, 12.906], [2.973, 2.084, 6.934], [9.455, 7.613, 9.393], [0.846, 8.879, 5.287], [7.86, 6.889, 11.414], [8.918, 4.305, 6.276], [8.853, 7.752, 14.824], [4.447, 0.765, 24.988], [11.066, 7.762, 23.525], [6.933, 2.513, 23.225], [9.438, 6.032, 20.921], [6.93, 6.012, 23.232], [5.55, 7.672, 21.375], [6.653, 2.002, 15.095], [5.604, 2.572, 19.577], [8.314, 4.256, 21.071], [8.842, 7.151, 16.354], [1.681, 9.511, 23.232], [10.736, 5.926, 19.359], [1.679, 6.013, 23.238], [1.587, 7.719, 19.541], [8.079, 2.442, 19.283], [3.154, 2.514, 24.617], [6.808, 0.794, 19.942], [9.695, 4.262, 24.993], [9.656, 2.518, 23.029], [8.1, 6.092, 19.296], [10.85, 0.742, 21.277], [4.409, 2.52, 23.033], [8.314, 0.782, 21.287], [11.066, 4.263, 23.522], [4.121, 2.505, 20.904], [10.381, 7.943, 11.754], [1.572, 4.162, 19.652], [9.466, 2.494, 20.897], [6.931, 9.512, 23.229], [2.844, 9.445, 19.142], [10.826, 4.241, 21.343], [4.407, 9.511, 23.036], [4.444, 4.262, 24.991], [9.653, 6.012, 23.036], [3.152, 6.011, 24.621], [4.094, 9.481, 20.909], [8.182, 9.601, 19.332], [9.484, 9.538, 20.939], [3.152, 9.511, 24.62], [1.612, 0.78, 19.473], [9.695, 0.765, 24.983], [9.694, 7.762, 24.995], [8.401, 9.511, 24.617], [10.839, 7.735, 21.292], [11.069, 0.763, 23.516], [7.254, 4.261, 25.042], [4.404, 6.012, 23.035], [8.403, 2.514, 24.613], [4.444, 7.762, 24.99], [5.819, 0.763, 23.518], [7.256, 0.764, 25.042], [2.004, 4.261, 25.048], [4.198, 5.992, 20.855], [8.401, 6.011, 24.62], [3.544, 4.023, 15.998], [6.826, 4.294, 19.694], [2.006, 0.764, 25.043], [2.003, 7.765, 25.052], [7.253, 7.763, 25.045], [3.039, 4.281, 21.091], [5.477, 0.808, 21.453], [3.014, 0.714, 21.008], [5.816, 4.262, 23.517], [9.655, 9.509, 23.034], [5.564, 4.38, 21.359], [3.028, 7.702, 21.018], [1.681, 2.514, 23.229], [5.816, 7.76, 23.519], [5.575, 6.056, 19.301], [6.865, 7.801, 19.785], [8.313, 7.8, 21.198], [5.628, 9.54, 19.666], [2.627, 5.683, 16.944], [6.611, 10.073, 14.441], [4.837, 10.012, 13.592], [7.267, 7.975, 14.35], [9.269, 2.723, 16.241], [6.037, 6.313, 16.579], [1.302, 7.726, 17.428], [5.194, 9.736, 16.181], [1.23, 4.27, 17.508], [1.362, 2.501, 15.696], [8.549, 2.35, 14.166], [7.798, 10.058, 16.196], [2.807, 5.936, 19.145], [10.781, 2.491, 19.378], [7.024, 6.056, 13.074], [9.542, 5.057, 17.232], [7.44, 2.313, 17.091], [6.418, 0.716, 17.917], [2.943, 9.254, 16.409], [1.333, 0.535, 17.296], [8.718, 4.131, 13.138], [10.811, 9.464, 19.38], [9.909, 9.41, 17.19], [3.917, 7.101, 16.334], [9.914, 8.955, 14.736], [7.031, 4.313, 17.574], [0.556, -0.107, 12.588], [5.066, 3.437, 14.761], [2.794, 2.496, 19.274], [6.536, 4.92, 14.762]]}, "run_times": ["melt and quench of 2 cells with the learned potential PET-MAD, 64 runs (174 atoms): 2,218 to 4,965 s each on 4 vCPUs (AMD EPYC, Intel Xeon).", "r²SCAN relaxation, 128 runs (174 atoms): 149 to 1,180 s each on 16 vCPUs (AMD EPYC, Intel Xeon).", "HSE06 single point, 4 runs (174 atoms): 470 to 795 s each on 16 vCPUs (AMD EPYC, Intel Xeon)."]}